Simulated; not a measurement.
{"formula": "Cd2PaNpO8", "space_group": "Cmmm", "property": "electric field gradients and quadrupole couplings", "method": {"name": "r²SCAN", "program": "dft", "known_error": "In our tests on 74 crystals, 83 quadrupole couplings of various elements lay typically 10% from the measured ones, and within 25% four times in five, though small ones can be far off."}, "notes": ["The gradients are for atoms at rest. Vzz is the tensor's principal value of largest size. A coupling is the size of eQVzz/h, for the isotope's tabulated quadrupole moment Q (Stone, IAEA, INDC(NDS)-0833, 2021). A site's number counts its element's sites in the structure's order. The gradients are calculated with harder PAW data than usual, which can change the gradients at elements other than Np by about a tenth.", "Spin–orbit coupling is left out, which can move the gradients at and beside Pa and Np. In our tests it moved some heavy elements' by next to nothing, and Bi's in Bi₂Se₃ by over half.", "The remaining notes are on the crystal's structure and ground state.", "Few compounds of Pa have been made, so a missing competing phase is likelier than usual.", "Where empty 5f levels set the gap, that in r²SCAN can be far narrower than a hybrid functional's, and we haven't tested it against measurement.", "With spin–orbit coupling a gap in r²SCAN is usually too narrow, so it needn't be nearer the real one than the gap without."], "caution": "Some of these results are doubtful; see the notes after them.", "structure": {"cell": {"a": 6.897, "b": 7.076, "c": 7.082}, "sites": [["Cd", "4k", 0, 0, 0.2485], ["Pa", "2b", 0.5, 0, 0], ["Np", "2c", 0.5, 0, 0.5], ["O", "4g", 0.2083, 0, 0], ["O", "4h", 0.2219, 0, 0.5], ["O", "8n", 0, 0.3199, 0.2693]], "relaxed_in": "r²SCAN", "starting_structure": "a calculated one from the Alexandria database"}, "values": {"sites": {"Cd": {"Vzz_1e21_V_per_m2": 3.53, "asymmetry": 0.11}, "Pa": {"Vzz_1e21_V_per_m2": 65.9, "asymmetry": 0.3}, "Np": {"Vzz_1e21_V_per_m2": -83.3, "asymmetry": 0.02, "Vzz_axis": "along c"}, "O1": {"Vzz_1e21_V_per_m2": 1.91, "asymmetry": 0.94, "isotope": "17O", "quadrupole_coupling_size_MHz": 1.18, "highest_NQR_line_MHz": 0.315}, "O2": {"Vzz_1e21_V_per_m2": 4.49, "asymmetry": 0.38, "isotope": "17O", "quadrupole_coupling_size_MHz": 2.78, "highest_NQR_line_MHz": 0.813}, "O3": {"Vzz_1e21_V_per_m2": -4.33, "asymmetry": 0.83, "isotope": "17O", "quadrupole_coupling_size_MHz": 2.68, "highest_NQR_line_MHz": 0.729}}}, "ground_state": {"method": "r²SCAN", "program": "dft", "energy_above_hull_meV_per_atom": 56, "magnetic_order": "none"}, "notes_on_the_results": {"notes": ["Where the asymmetry is near 1, Vzz's sign and axis say little."]}, "run_times": {"this_property": ["r²SCAN single point with electric field gradients (12 atoms, 216 k-points, 800 eV cutoff): 1.8 min on 4 vCPUs (Intel Xeon)."]}}